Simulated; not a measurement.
{"formula": "Ta4GaC3", "space_group": "P6_3/mmc", "property": "electric field gradients and quadrupole couplings", "method": {"name": "r²SCAN", "program": "dft", "known_error": "In our tests on 74 crystals, 83 quadrupole couplings of various elements lay typically 10% from the measured ones, and within 25% four times in five, though small ones can be far off."}, "notes": ["The gradients are for atoms at rest. Vzz is the tensor's principal value of largest size. A coupling is the size of eQVzz/h, for the isotope's tabulated quadrupole moment Q (Stone, IAEA, INDC(NDS)-0833, 2021). A site's number counts its element's sites in the structure's order.", "Spin–orbit coupling is left out, which can move the gradients at and beside Ta. In our tests it moved some heavy elements' by next to nothing, and Bi's in Bi₂Se₃ by over half."], "values": {"sites": {"Ta1": {"Vzz_1e21_V_per_m2": 8.58, "asymmetry": 0.0, "isotope": "181Ta", "quadrupole_coupling_size_MHz": 657, "highest_NQR_line_MHz": 141}, "Ta2": {"Vzz_1e21_V_per_m2": -1.5, "asymmetry": 0.0, "isotope": "181Ta", "quadrupole_coupling_size_MHz": 115, "highest_NQR_line_MHz": 24.6}, "Ga": {"Vzz_1e21_V_per_m2": -13.6, "asymmetry": 0.0, "Vzz_axis": "along c", "isotope": "69Ga", "quadrupole_coupling_size_MHz": 56.3, "highest_NQR_line_MHz": 28.2}, "C1": {"Vzz_1e21_V_per_m2": -0.28, "asymmetry": 0.0}, "C2": {"Vzz_1e21_V_per_m2": 0.19, "asymmetry": 0.0}}}, "structure": {"cell": {"a": 3.137, "c": 23.811}, "sites": [["Ta", "4e", 0, 0, 0.159], ["Ta", "4f", "1/3", "2/3", 0.0561], ["Ga", "2c", "1/3", "2/3", 0.25], ["C", "2a", 0, 0, 0], ["C", "4f", "1/3", "2/3", 0.6092]], "relaxed_in": "r²SCAN", "starting_structure": "a calculated one, made by putting other elements into a structure from the Materials Project or the Crystallography Open Database and relaxing it with the learned potential PET-OMat"}, "ground_state": {"method": "r²SCAN", "program": "dft", "energy_above_hull_meV_per_atom": 0, "magnetic_order": "none"}, "notes_on_the_results": {"notes": ["By Löwdin's projections, Ga's p orbital along the axis of Vzz holds 1.01 electrons, and the two across it 0.65 each on average. These counts move charge from anions to cations, so they compare only between sites with like neighbours, and to about 0.03 electron. In our tests such counts followed large changes of a gradient, but not always those of about 10%.", "At Ta1, Ta2, C1 and C2, a coarser mesh of k-points may change the gradient by up to a quarter, or by 0.04 × 10²¹ V/m² where it is small."]}, "run_times": {"this_property": ["r²SCAN single point with electric field gradients, 2 runs (16 atoms): 7 s (768 k-points) and 9 s (1,200 k-points) on 16 vCPUs (AMD EPYC).", "r²SCAN single point (16 atoms, 768 k-points): 9 s on 16 vCPUs (AMD EPYC).", "Together these used 6.7 vCPU-minutes."]}}